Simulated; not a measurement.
{"formula": "Li2Zr(PO4)2", "space_group": "P-3", "property": "relaxed structure and formation energy", "method": {"name": "r²SCAN", "program": "dft", "known_error": "On oxides and halides in our tests, it missed measured formation enthalpies by 0.07 eV per atom and volumes by 1% on average. Its competing phases and elements may have used any of our builds. Put on one zero, their energies agreed within 0.13 meV per atom in nine of ten, but about one magnetic run in fifty ended in another state."}, "notes": ["A learned potential took the relaxation's first steps, and DFT finished it. No distortion of lower symmetry was looked for, except any that an order of spins or orbitals brings, so the crystal may be unstable against one.", "The hull is built from a list of measured and predicted phases of these elements, in the same method. Most of those were relaxed by a learned potential and then loosely by DFT, which in a few left the potential's cell as it was.", "In our tests the cohesive energies of 22 transition metals missed by 0.4 eV per atom on average, and a compound carries its elements' errors in proportion.", "A label such as O1 counts that element's sites, in the structure's order.", "The formation energy is relative to bcc Li, ω-Zr (lower in r²SCAN than its usual form), black P (measured enthalpies usually start from red P or else from white P, which lies higher) and O₂ molecules.", "Our list of phases has no other structure of this formula, so none was compared.", "The gap in r²SCAN is typically 20 to 30% too narrow, by our tests."], "values": {"formation_energy_eV_per_atom": -2.776, "energy_above_hull_meV_per_atom": 60, "cohesive_energy_eV_per_atom": 5.73, "band_gap_eV": 4.44, "gap_is_direct": false, "least_direct_gap_eV": 4.5, "density_g_per_cm3": 3.14, "volume_Å3_per_atom": 12.02, "magnetic_order": "none", "dimensions_of_bonding": 3, "is_polar": false, "nearest_neighbours_Å": {"P–O": 1.47, "Li–O": 1.8, "Zr–O": 2.1}, "neighbours": {"Li": "4 O (1 at 1.80 and 3 at 2.08 Å) [LiO₄ tetrahedron, uneven bonds, angles 101 to 117°]", "Zr": "6 O at 2.10 Å [ZrO₆ octahedron]", "P": "4 O (1 at 1.47 and 3 at 1.57 Å)", "O1": "1 P at 1.47 Å and 1 Li at 1.80 Å", "O2": "1 P at 1.57 Å, 1 Li at 2.08 Å and 1 Zr at 2.10 Å"}, "shortest_distances_of_other_pairs_Å": {"Li–Zr": 3.61}, "lowest_mixture_of_other_formulas": [{"formula": "LiZr2(PO4)3", "space_group": "P2_1/c", "share_of_atoms": 0.692, "formation_energy_eV_per_atom": -2.946, "structure_is_from": "the Materials Project"}, {"formula": "Li3PO4", "space_group": "Pmn2_1", "share_of_atoms": 0.308, "formation_energy_eV_per_atom": -2.588, "structure_is_from": "the Materials Project"}], "energy_above_that_mixture_meV_per_atom": 60}, "structure": {"cell": {"a": 4.99, "c": 7.246}, "sites": [["Li", "2d", "1/3", "2/3", 0.2995], ["Zr", "1a", 0, 0, 0], ["P", "2d", "1/3", "2/3", 0.7509], ["O", "2d", "1/3", "2/3", 0.5478], ["O", "6g", 0.0527, 0.3668, 0.8322]], "relaxed_in": "r²SCAN", "before_relaxation": {"source": "a calculated one from the Open Quantum Materials Database", "space_group": "P-3", "cell": {"a": 4.935, "c": 7.35}, "sites": [["Li", "2d", "1/3", "2/3", 0.3025], ["Zr", "1a", 0, 0, 0], ["P", "2d", "1/3", "2/3", 0.7506], ["O", "2d", "1/3", "2/3", 0.5497], ["O", "6g", 0.0435, 0.3662, 0.8313]]}}, "notes_on_the_results": {"notes": ["Through its 4 O, Li shares corners with 3 Zr and 4 P. Through its 6 O, Zr shares corners with 6 Li and 6 P. Through its 4 O, P shares corners with 4 Li and 3 Zr.", "No moments survive from a start with parallel spins.", "The band gap is indirect, from a point near k = (0.33, 0.33, 0.12) to M. The least direct gap lies at a point near k = (0.23, 0.38, 0.14). Here k is in the reciprocal axes of the conventional cell."]}, "run_times": {"relaxation_and_ground_state": ["The learned potential PET-MAD, first guess at the structure, which DFT may not use (13 atoms): 9 s on 4 vCPUs (Intel Xeon).", "r²SCAN single point, 2 runs (13 atoms): 12 s (72 k-points, spin-polarised) and 19 s (288 k-points) on 4 vCPUs (Intel Xeon).", "r²SCAN relaxation (13 atoms, 72 k-points, 6 steps): 13 s on 4 vCPUs (Intel Xeon).", "r²SCAN single point with band energies, 3 runs (13 atoms, 72 k-points): from 13 s (bands at 15 k-points) to 23 s (bands at 67 k-points) on 4 vCPUs (Intel Xeon), summing to 51 s.", "Together these used 6.9 vCPU-minutes."]}}